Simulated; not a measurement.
{"formula": "LuAsO4", "space_group": "I4_1/amd", "property": "Bader charges", "method": {"name": "r²SCAN, with Bader's analysis of the density", "program": "our DFT code", "known_error": "In our tests on over 100 crystals, our DFT code's and VASP's mean charges of an element differed by 0.01 e in the median, and by about 0.3 e at most, in perchlorates, where our DFT code's match a calculation with all the electrons."}, "notes": ["A Bader charge is not an oxidation state: in a salt it's usually smaller, and in an alloy it also counts how the atoms share the space.", "Our own script averages the atoms' charges, and gives any maximum of the density on a bond between two like atoms of a non-metal or metalloid to those atoms.", "The remaining notes are on the crystal's structure and ground state.", "The gap in r²SCAN is typically 20 to 30% too narrow, by our tests."], "structure": {"origin_choice": 2, "cell": {"a": 6.958, "c": 6.234}, "sites": [["Lu", "4a", 0, 0.75, 0.125], ["As", "4b", 0, 0.25, 0.375], ["O", "16h", 0, 0.067, 0.1976]], "relaxed_in": "r²SCAN", "starting_structure": "a measured one from the Crystallography Open Database"}, "values": {"mean_charges_e": {"Lu": 2.31, "As": 2.85, "O": -1.29}, "mean_basin_volumes_Å3": {"Lu": 11.3, "As": 7.6, "O": 14.1}}, "ground_state": {"method": "r²SCAN", "program": "our DFT code", "energy_above_hull_meV_per_atom": 0, "magnetic_order": "none"}, "run_times": {"this_property": ["Our DFT code, r²SCAN single point with Bader charges (12 atoms, 256 k-points): 19 s on 4 vCPUs (AMD EPYC)."]}}